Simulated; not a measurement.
{"formula": "Cs3Ca2HgF9", "space_group": "P-3m1", "property": "orbital make-up of the electronic states", "method": {"name": "r²SCAN, with Löwdin's projections of the states", "program": "our DFT code", "known_error": "In our tests on 61 crystals, our DFT code and VASP agreed within 0.05 eV on a centre and 1 point on a share nine times in ten, but another choice of orbitals often changes a share by 10 to 60% of itself, and typically moves a centre by 0.1 eV, or by 0.3 for an early metal's d and 0.7 for a metal's p."}, "notes": ["Our DFT code projects the states on free atoms' orbitals, made orthogonal by Löwdin's method, and our own script averages over energy, so counts and shares are approximate.", "A shell's centre is the mean energy of the middle 80% of its filled states, over all its element's atoms, and its marks are the means around their 10% and 90% points. Its count includes its share of the bonds, so a formally empty shell has one too.", "What a shell has below the lowest energy that is counted, as in the 2s bands of N, O and F, is left out, so its count can be short.", "Energies are from the valence-band top, and states are counted down to −12 eV, or −17 for Cs 5p and Hg 5d. A shell may have gaps between its marks, so its centre is a mean and needn't be a level. Weight in a distant band can pull a mark far out, and the centre too.", "The shares of the highest filled and the lowest empty state are means over any states that are degenerate with them. Those within 0.3 eV can differ, since a flatter band nearby can outweigh that state.", "The empty d shell of Ca is projected on for the shares, and not for the counts.", "The empty d shell of Cs isn't projected on, so the other atoms' shares take in part of that weight.", "The d shell of Ca is wide enough to take in part of the neighbours' states, so its weight in the filled states can be too high.", "These states are calculated without spin–orbit coupling, which would split Cs 5p and Hg 5d.", "The remaining notes are on the crystal's structure and ground state.", "The gap of a halide in r²SCAN is typically 25 to 35% too narrow, by our tests.", "With spin–orbit coupling a gap in r²SCAN is usually too narrow, so it needn't be nearer the real one than the gap without."], "caution": "Some of these results are doubtful; see the notes after them.", "structure": {"cell": {"a": 6.417, "c": 7.868}, "sites": [["Cs", "1a", 0, 0, 0], ["Cs", "2d", "1/3", "2/3", 0.3387], ["Ca", "2d", "1/3", "2/3", 0.8386], ["Hg", "1b", 0, 0, 0.5], ["F", "3e", 0.5, 0, 0], ["F", "6i", 0.1693, 0.8307, 0.6706]], "relaxed_in": "r²SCAN", "starting_structure": "a calculated one from the Alexandria database"}, "values": {"filled_shells": {"Cs 5p": {"electrons_per_atom": 5.9, "centre_eV": -5.18, "lower_mark_eV": -5.4, "upper_mark_eV": -4.1}, "Hg 5d": {"electrons_per_atom": 9.9, "centre_eV": -3.37, "lower_mark_eV": -4.4, "upper_mark_eV": -0.3}, "F 2p": {"electrons_per_atom": 5.8, "centre_eV": -1.49, "lower_mark_eV": -3.0, "upper_mark_eV": -0.8}}, "shares_within_0.3_eV_of_the_valence_band_top_percent": {"F 2p": 64, "Hg 5d": 32, "Ca 3d": 1, "the rest": 2}, "shares_within_0.3_eV_of_the_conduction_band_bottom_percent": {"F 2p": 21, "Ca 3d": 2, "the rest": 77}, "shares_of_the_highest_filled_state_percent": {"F 2p": 66, "Hg 5d": 31, "Ca 3d": 1, "the rest": 2}, "shares_of_the_lowest_empty_state_percent": {"F 2p": 18, "the rest": 82}}, "ground_state": {"method": "r²SCAN", "program": "our DFT code", "energy_above_hull_meV_per_atom": 1, "magnetic_order": "none"}, "notes_on_the_results": {"notes": ["The highest energy at which Cs 5p holds most of the states is −4.82 eV, and the next band begins 0.40 eV above that.", "The rest of the states lies in shells that aren't named, such as most elements' outer s, or in no orbital, as between the atoms. At the conduction-band bottom it is so large that the named shells are a poor description. Most metals' empty p shells aren't projected on, so their neighbours' counts and shares take in part of that weight."]}, "run_times": {"this_property": ["Our DFT code, r²SCAN single point with density of states, 2 runs (15 atoms, 100 k-points, 700-point k-mesh for the density of states): 16 to 19 s each on 16 vCPUs (Intel Xeon).", "Of these, the runs added for the analysis of the shells (methods run: r²SCAN) used 5.1 vCPU-minutes.", "Of these, the runs added for the analysis of the band edges (methods run: r²SCAN) used 4.3 vCPU-minutes.", "A calculation may also rest on runs that weren't added for it."]}}